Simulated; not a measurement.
{"formula": "SrCa2BiN", "space_group": "P4/mmm", "property": "effective masses", "method": {"name": "r²SCAN+rVV10 without spin–orbit coupling or phonons, as the bare bands' conductivity masses, averaged over each edge's carriers at 300 K", "program": "The DFT code and BoltzTraP2 26.3.1"}, "notes": ["A carrier's mass is the harmonic mean over directions.", "The distance to the next band is the least at one k-point, among the states within 0.1 eV of the edge.", "Spin–orbit coupling on its heavy atoms can change the masses markedly.", "The remaining notes are on the crystal's structure and ground state.", "The ground state's two gaps alone don't show whether spin–orbit coupling has inverted the bands.", "Without spin–orbit coupling, the gap in r²SCAN+rVV10 of a compound of Pb, Bi or Po can be far wider than the real one, as it is in PbTe and Bi₂Te₃.", "With spin–orbit coupling a gap in r²SCAN+rVV10 is usually too narrow, unless the bands are inverted, so it needn't be nearer the real one than the gap without."], "caution": "Some of these results are doubtful; see the notes after them.", "structure": {"cell": {"a": 4.905, "c": 5.155}, "sites": [["Sr", "1a", 0, 0, 0], ["Ca", "2e", 0, 0.5, 0.5], ["Bi", "1c", 0.5, 0.5, 0], ["N", "1b", 0, 0, 0.5]], "relaxed_in": "r²SCAN+rVV10", "starting_structure": "a calculated one from the Alexandria database"}, "values": {"electron_mass_mₑ": 0.19, "electron_masses_by_direction_mₑ": {"in the ab plane": 0.65, "along c": 0.078}, "electron_density_of_states_mass_mₑ": 0.33, "effective_density_of_conduction_states_at_300_K_per_cm3": 4.7e+18, "conduction_bottom_at": "Γ", "distance_to_the_next_conduction_band_eV": 0.0, "hole_mass_mₑ": 0.25, "hole_masses_by_direction_mₑ": {"in the ab plane": 0.47, "along c": 0.13}, "hole_density_of_states_mass_mₑ": 0.29, "effective_density_of_valence_states_at_300_K_per_cm3": 3.9e+18, "valence_top_at": "Γ", "distance_to_the_next_valence_band_eV": 0.03}, "ground_state": {"method": "r²SCAN+rVV10", "program": "dft", "energy_above_hull_meV_per_atom": 20, "magnetic_order": "none"}, "notes_on_the_results": {"notes": ["Spin–orbit coupling may invert these bands, which would make these masses false."], "on_the_method": {"known_error": "Spin–orbit coupling takes much of this crystal's gap, so these masses can be far off, which our tests don't cover."}}, "run_times": {"this_property": ["r²SCAN+rVV10 single point with band energies, 4 runs (5 atoms, 192 k-points): from 9 s (bands at 50 k-points) to 10 s (bands at 156 k-points) on 4 vCPUs (AMD EPYC), summing to 39 s.", "r²SCAN+rVV10 single point with band energies, 2 runs (5 atoms, 192 k-points, bands at 320 k-points): 7 s each on 16 vCPUs (AMD EPYC).", "BoltzTraP2, band interpolation and Boltzmann transport (5 atoms, 5 bands, 317 irreducible k-points): 14 s on 4 vCPUs (Intel Xeon).", "Together these used 7.3 vCPU-minutes."]}}